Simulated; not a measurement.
{"formula": "Sr2Pt4AuGe3", "space_group": "P-4m2", "property": "optical response and colour of a metal", "method": {"name": "r²SCAN", "program": "dft", "known_error": "In our tests on 21 metals, its reflectance near 633 nm missed the measured one by 4 percentage points in the median, but by 19 to 28 in copper, TiN and AuAl₂, and in an earlier test by 38 in VN."}, "notes": ["The spectrum is that of independent particles, without local fields or spin–orbit coupling. The free electrons' damping isn't calculated, but taken as 0.1 eV. The transitions between bands are smeared by 0.1 eV, and their lifetimes, which would smooth peaks and dips, are left out.", "A reflectance is a flat surface's at normal incidence, and the colour is that of its mirror reflection in daylight. They and ε are means over polarisations. The film is free-standing and has that mean ε, and the sunlight is AM1.5G. The sphere is far smaller than the wavelength, and a value for a range is a mean over photon energy.", "The lowest plasmon is taken as the first energy at which ε₁ rises through zero with an ε₂ under 2, or under 5 if that zero is sharp. The strongest peak of energy loss can lie far higher. Over 8 eV ε₁ often grazes zero, so the plasmon can be many eV wide, and another zero could have counted. Its energy hasn't been tested against measurement."], "structure": {"cell": {"a": 4.453, "c": 10.181}, "sites": [["Sr", "2g", 0, 0.5, 0.2544], ["Pt", "1a", 0, 0, 0], ["Pt", "1b", 0.5, 0.5, 0], ["Pt", "2g", 0, 0.5, 0.6437], ["Au", "1c", 0.5, 0.5, 0.5], ["Ge", "1d", 0, 0, 0.5], ["Ge", "2g", 0, 0.5, 0.8814]], "relaxed_in": "r²SCAN", "starting_structure": "a calculated one from the Alexandria database"}, "values": {"unscreened_plasma_energy_of_free_electrons_eV": 4.53, "least_unscreened_plasma_energy_over_polarisations_eV": 3.21, "polarisation_of_plasmon_and_onset": "across c", "lowest_plasmon_eV": 13.7, "interband_onset_eV": null, "reflectance_percent": {"450 nm": 50, "550 nm": 51, "633 nm": 57, "650 nm": 59}, "permittivity_at_633_nm": {"ε1": -6.0, "ε2": 12}, "interband_ε2": {"0.5 eV": 67, "0.75 eV": 47, "1 eV": 28, "1.25 eV": 21, "1.5 eV": 17, "2 eV": 11, "3 eV": 8.8, "5 eV": 5.7}, "plasmonic_quality_−ε1/ε2_at_633_nm": 0.5, "colour_CIELAB": {"L*": 77, "a*": 5, "b*": 3, "C*": 5}, "sunlight_absorbed_by_an_opaque_piece_percent": 39, "daylight_through_a_10_nm_film_percent": 37, "width_of_hyperbolic_range_eV": 0.0, "absorption_of_a_small_sphere_in_water_um2_per_um3": {"400 to 700 nm": 24, "700 to 1350 nm": 6.3}, "mean_interband_ε2_from_800_to_2500_nm": 33}, "ground_state": {"method": "r²SCAN", "program": "dft", "energy_above_hull_meV_per_atom": 48, "magnetic_order": "none"}, "notes_on_the_results": {"notes": ["The free electrons' plasma energy is 4.53 eV (5.1 across c and 3.2 along c). The plasmon is given for light polarised across c, where the crystal conducts best. That polarisation's ε₁ first rises through zero at 2.38 eV, but with an ε₂ of 10 that is too damped to count as a plasmon. The lowest zero that is sharp, or has little loss, is the plasmon at 13.70 eV.", "For light polarised across c, the ε₂ of the transitions between bands is already over 1 at 0.3 eV, the lowest energy that is looked at, so no onset is given. A clear window, in which it stays under 1 just above the plasmon, is looked for only where the plasmon lies under 5 eV.", "At 633 nm, by axis, ε is −4.1 + 11i across c and −10 + 14i along c. Depending on the polarisation, it reflects 53% across c and 65% along c, a contrast of 12 points.", "The absorption of a small sphere of it in water has no strong, clear peak between 0.5 and 5 eV, but rises to 55 μm² per μm³ by 5 eV. The sphere's plasmon needs ε₁ near −3.5 and a small ε₂.", "From 7.14 eV to 7.49 eV, ε₁ is negative for one polarisation and positive for another, and that is the widest of several such stretches. But to count as hyperbolic it has to be larger in size than ε₂ in both, and no such range is 0.05 eV wide. Within that stretch it comes nearest at 7.30 eV, where ε is 0.28 + 4.3i across c and −0.27 + 4.2i along c."]}, "run_times": {"this_property": ["r²SCAN single point with independent-particle optics (10 atoms, 294 k-points, 147-point k-mesh for the optics, 170 bands, k·p interpolation between the k-points): 1.9 min on 4 vCPUs (AMD EPYC)."]}}